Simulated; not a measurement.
{"formula": "CsReCl4", "space_group": "Ama2", "property": "Bader charges", "method": {"name": "r²SCAN+rVV10, with Bader's analysis of the density", "program": "our DFT code", "known_error": "In our tests on over 100 crystals, our DFT code's and VASP's mean charges of an element differed by 0.01 e in the median, and by about 0.3 e at most, in perchlorates, where our DFT code's match a calculation with all the electrons."}, "notes": ["Sites are numbered by element in the order of the structure's list, and are given only where an element's atoms differ by 0.05 e or more.", "A Bader charge is not an oxidation state: in a salt it's usually smaller, and in an alloy it also counts how the atoms share the space.", "Our own script averages the atoms' charges, and gives any maximum of the density on a bond between two like atoms of a non-metal or metalloid to those atoms.", "The values leave out spin–orbit coupling.", "The remaining notes are on the crystal's structure and ground state.", "The gap of a halide in r²SCAN+rVV10 is typically 25 to 35% too narrow, by our tests."], "structure": {"cell": {"a": 10.626, "b": 13.995, "c": 13.96}, "sites": [["Cs", "4a", 0, 0, 0], ["Cs", "4b", 0.25, 0.0925, 0.3946], ["Cs", "4b", 0.25, 0.3204, 0.1239], ["Re", "4b", 0.25, 0.1421, 0.7787], ["Re", "8c", 0.1354, 0.2849, 0.731], ["Cl", "4b", 0.25, 0.0614, 0.6343], ["Cl", "4b", 0.25, 0.1626, 0.9434], ["Cl", "4b", 0.25, 0.4262, 0.6839], ["Cl", "4b", 0.25, 0.4663, 0.3383], ["Cl", "8c", 0.0227, 0.1426, 0.7791], ["Cl", "8c", 0.0749, 0.1304, 0.2005], ["Cl", "8c", 0.0983, 0.3527, 0.881], ["Cl", "8c", 0.0992, 0.2484, 0.5714]], "relaxed_in": "r²SCAN+rVV10", "starting_structure": "a calculated one from the Materials Project"}, "values": {"mean_charges_e": {"Cs": 0.88, "Re": 1.35, "Cl": -0.56}, "charges_of_unlike_sites_e": {"Cl1": -0.54, "Cl2": -0.53, "Cl3": -0.49, "Cl4": -0.68, "Cl5": -0.49, "Cl6": -0.68, "Cl7": -0.53, "Cl8": -0.52}, "mean_basin_volumes_Å3": {"Cs": 37.2, "Re": 13.3, "Cl": 28.8}}, "ground_state": {"method": "r²SCAN+rVV10", "program": "our DFT code", "energy_above_hull_meV_per_atom": 56, "magnetic_order": "none"}, "notes_on_the_results": {"notes": ["The basins leave out 4% of the cell, where the density is under 0.001 electrons per bohr³."]}, "run_times": {"this_property": ["Our DFT code, r²SCAN+rVV10 single point with Bader charges (36 atoms, 36 k-points): 54 s on 16 vCPUs (AMD EPYC)."]}}